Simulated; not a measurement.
{"formula": "VRuAs", "space_group": "P-62m", "property": "Bader charges", "method": {"name": "r²SCAN, with Bader's analysis of the density", "program": "our DFT code", "known_error": "In our tests on over 100 crystals, our DFT code's and VASP's mean charges of an element differed by 0.01 e in the median, and by about 0.3 e at most, in perchlorates, where our DFT code's match a calculation with all the electrons."}, "notes": ["Sites are numbered by element in the order of the structure's list, and are given only where an element's atoms differ by 0.05 e or more.", "A Bader charge is not an oxidation state: in a salt it's usually smaller, and in an alloy it also counts how the atoms share the space.", "Our own script averages the atoms' charges, and gives any maximum of the density on a bond between two like atoms of a non-metal or metalloid to those atoms.", "Electrons between the atoms, as in an electride, count as an atom's unless the density has a maximum there.", "The remaining notes are on the crystal's structure and ground state.", "A non-collinear magnetic order, of which none was calculated, may be lower.", "r²SCAN can give a metal moments that are too large, or that the real one lacks, and can choose the wrong order.", "r²SCAN's large moments on V made several metals' volumes over 5% too large in our tests."], "caution": "The crystal's structure or ground state is in some doubt; see the notes after the results.", "structure": {"cell": {"a": 6.341, "c": 3.779}, "sites": [["V", "3f", 0.4114, 0, 0], ["Ru", "3g", 0.7491, 0, 0.5], ["As", "1a", 0, 0, 0], ["As", "2d", "1/3", "2/3", 0.5]], "relaxed_in": "r²SCAN", "starting_structure": "a calculated one from the Open Quantum Materials Database"}, "values": {"mean_charges_e": {"V": 1.16, "Ru": -0.43, "As": -0.73}, "charges_of_unlike_sites_e": {"As1": -0.46, "As2": -0.86}, "mean_basin_volumes_Å3": {"V": 10.8, "Ru": 16.4, "As": 16.7}}, "ground_state": {"method": "r²SCAN", "program": "our DFT code", "energy_above_hull_meV_per_atom": 30, "magnetic_order": "antiferromagnetic"}, "notes_on_the_results": {"notes": ["The remaining notes are on the crystal's structure and ground state.", "The crystal lies 30 meV per atom above another structure of this formula, one from OQMD in space group F-43m.", "In its magnetic order, a distortion strains the crystal by up to 0.4% and shifts atoms by up to 0.03 Å, which is averaged out in the structure that is given."]}, "run_times": {"this_property": ["Our DFT code, r²SCAN single point with Bader charges (18 atoms, 352 k-points, spin-polarised): 2.1 min on 16 vCPUs (Intel Xeon)."]}}